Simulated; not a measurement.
{"material": "amorphous Si₆₂Ca₂₃B₁₅ oxide", "family": "silicate glasses and oxynitrides", "design": {"base": "Si", "second": "Ca", "second_percent": 23, "third": "B", "third_percent": 15, "fourth": null, "fourth_percent": 0, "nitrogen": 0}, "nominal_atomic_percent": {"B": 5.57, "Ca": 8.53, "O": 62.89, "Si": 23.01}, "method": "One cell of this glass, which learned potentials quenched from the melt and DFT then relaxed. One cell's values scatter about the glass's. Springs kept the hot anions from pairing. So fast a quench leaves more disorder than a real glass has, and the composition may really crystallise or unmix. VASP then calculated the cells in r²SCAN+rVV10 at one k-point, without spin. A cell counts as relaxed if no force is over 0.15 eV/Å. A learned potential proposes how the ions follow a strain or a field, and directions in which it slides are pinned. That can leave one cell's modulus a fifth too high. The moduli are Voigt's averages, an upper bound. Neighbours are counted within 1.32 times the cation's usual distance to its three nearest anions, and their means are over the cations. The mean bond length averages each kind of bond's median. The formation energy is from the elements' crystals and molecules, whose runs had their own cutoff and k-meshes, with no correction. The electrons' responses are plain r²SCAN's. The spectrum is of independent electrons on a finer mesh, with the empty bands raised by HSE06's shift. Tauc's line is fitted where α is 30,000 to 200,000 per cm, and no gap is given where it ends well below the cells' lowest transitions. The index is at 633 nm, from ε∞ in a finite field, with that spectrum's dispersion.", "check_against_measurements": {"summary": "Against measurements on dense films and bulk glasses of oxides and oxynitrides, this method's mean error, and its root-mean-square error in a change, were: density 1% low and 5% (45 cases); Young's modulus 18% low and 21% (29 cases); index 1% high and 3% (34 cases); dielectric constant κ 3% low and 37% (76 cases); Tauc gap 13% low and 23% (31 cases, and 1 with no value). Over amorphous materials of all sorts, they were 1% high and 2% for 50 bond lengths, and 1% high and 13% for 53 coordination numbers. No formation energy or thermal conductivity was compared.", "properties": {"density": {"bar": "met", "least_change_taken_as_resolved": "12%"}, "Young's modulus": {"bar": "missed, with an error in a change of 21% (23% among films), against a bar of 11% and 64% for predicting no change", "least_change_taken_as_resolved": "26%"}, "refractive index": {"bar": "missed, with an error in a change of 4.1% among films, against a bar of 3.5% and 19% for predicting no change", "least_change_taken_as_resolved": "7%"}, "dielectric constant κ": {"bar": "missed, with an error in a change of 37% (45% among films), against a bar of 15% and 90% for predicting no change", "least_change_taken_as_resolved": "57%"}, "Tauc gap": {"bar": "missed, with an error in a change of 23%, against a bar of 9% and 39% for predicting no change", "least_change_taken_as_resolved": "26%"}, "mean bond length": {"bar": "missed, with an error in a change of 2.7% among films, against a bar of 2% and 22% for predicting no change", "least_change_taken_as_resolved": "4%"}, "mean coordination number": {"bar": "missed, with an error in a change of 13% (15% among films), against a bar of 10% and 69% for predicting no change", "least_change_taken_as_resolved": "17%"}}}, "atoms_in_the_cell": {"B": 6, "Ca": 8, "O": 63, "Si": 23}, "density_g_per_cm3": 2.511, "youngs_modulus_gpa": 64.114, "mean_coordination": 4.459, "mean_bond_length_angstrom": 1.869, "formation_energy_ev_per_atom": -2.978, "bulk_modulus_gpa": 41.319, "shear_modulus_gpa": 25.824, "failures": [], "structure_from_the_learned_potential": {"cubic_cell_side_angstrom": 11.131, "positions_angstrom": {"B": [[5.465, 2.744, 3.986], [6.812, 8.181, 1.943], [0.051, 9.29, 5.206], [0.808, 4.603, 1.56], [3.986, 0.81, 1.076], [3.686, 4.402, 4.052]], "Ca": [[6.424, 0.735, 5.976], [9.593, 2.214, 0.675], [8.966, 7.119, 4.211], [11.016, 0.168, 3.171], [0.698, 4.123, 6.113], [10.589, 9.375, 0.237], [6.996, 5.28, 2.341], [7.935, 10.798, 9.263]], "O": [[1.666, 9.106, 9.838], [10.84, 2.514, 9.594], [1.769, 3.755, 1.965], [9.358, 2.176, 2.964], [5.141, 8.742, 7.473], [2.828, 3.582, 4.773], [5.65, 9.655, 5.088], [6.827, 9.554, 1.781], [8.561, 8.839, 10.429], [11.123, 2.214, 5.298], [2.26, 1.512, 3.286], [4.856, 3.895, 3.495], [6.969, 7.528, 3.069], [3.871, 10.393, 9.192], [9.823, 3.318, 7.207], [1.832, 6.416, 10.033], [0.732, 5.951, 1.805], [0.297, 7.201, 8.068], [3.925, 9.066, 2.929], [7.706, 0.706, 0.877], [6.801, 2.624, 4.045], [3.101, 1.832, 0.824], [4.656, 1.774, 4.573], [4.961, 5.858, 6.144], [9.449, 10.259, 1.924], [10.789, 6.051, 5.687], [10.061, 0.03, 10.064], [2.195, 6.161, 6.425], [3.44, 5.72, 4.073], [6.376, 4.18, 9.331], [7.326, 10.103, 7.076], [9.147, 6.236, 1.89], [2.887, 8.09, 0.776], [6.169, 1.702, 10.257], [1.323, 9.767, 2.078], [0.916, 8.395, 5.803], [3.22, 10.483, 4.948], [1.4, 0.562, 9.269], [8.902, 4.958, 9.266], [7.27, 5.4, 4.621], [10.06, 9.072, 4.586], [7.049, 7.589, 6.007], [3.954, 7.783, 9.519], [0.602, 10.611, 5.266], [3.671, 7.987, 5.295], [2.112, 10.141, 7.376], [8.464, 2.534, 9.328], [6.643, 7.446, 0.744], [7.603, 0.268, 3.515], [2.409, 1.349, 6.024], [6.151, 9.24, 9.871], [0.121, 4.72, 8.768], [10.37, 0.821, 7.561], [8.611, 1.529, 5.53], [7.297, 5.349, 7.24], [3.607, 10.648, 0.955], [6.434, 1.924, 7.714], [10.544, 6.672, 10.664], [5.235, 1.183, 1.51], [7.074, 3.239, 1.186], [7.028, 6.802, 9.428], [0.466, 1.462, 1.371], [10.775, 4.267, 0.81]], "Si": [[10.386, 5.911, 0.989], [7.928, 10.683, 2.056], [8.21, 1.742, 3.919], [4.172, 9.267, 4.489], [0.682, 6.968, 6.485], [3.565, 6.434, 5.55], [6.612, 5.983, 5.93], [4.799, 9.057, 9.008], [7.384, 5.354, 8.841], [2.26, 10.373, 8.963], [6.385, 8.99, 6.447], [2.587, 7.801, 10.363], [7.189, 8.052, 10.454], [9.828, 3.639, 8.837], [3.003, 1.951, 4.645], [2.037, 10.875, 5.97], [1.831, 2.116, 1.774], [9.998, 1.905, 6.359], [6.499, 1.844, 0.719], [10.94, 0.962, 9.121], [2.834, 9.424, 1.74], [0.352, 6.198, 9.356], [6.823, 2.629, 9.067]]}}, "structure_relaxed_by_dft": {"cubic_cell_side_angstrom": 11.048, "positions_angstrom": {"B": [[5.415, 2.742, 3.9], [6.707, 8.076, 1.978], [0.051, 9.223, 5.14], [0.821, 4.599, 1.57], [3.964, 0.789, 1.048], [3.648, 4.398, 3.977]], "Ca": [[6.342, 0.741, 5.907], [9.503, 2.235, 0.667], [8.907, 7.044, 4.194], [10.938, 0.207, 3.151], [0.76, 4.076, 6.139], [10.554, 9.312, 0.259], [6.913, 5.204, 2.338], [7.877, 10.727, 9.284]], "O": [[1.662, 9.047, 9.819], [10.662, 2.508, 9.542], [1.785, 3.745, 1.954], [9.303, 2.165, 2.918], [5.155, 8.7, 7.439], [2.808, 3.577, 4.721], [5.691, 9.58, 5.056], [6.76, 9.446, 1.793], [8.507, 8.758, 10.426], [0.01, 2.216, 5.197], [2.241, 1.483, 3.242], [4.803, 3.882, 3.385], [6.825, 7.43, 3.113], [3.856, 10.344, 9.139], [9.754, 3.321, 7.098], [1.82, 6.34, 9.95], [0.721, 5.95, 1.828], [0.298, 7.192, 8.001], [3.924, 9.001, 2.934], [7.655, 0.641, 0.784], [6.753, 2.647, 3.97], [3.095, 1.822, 0.783], [4.62, 1.77, 4.496], [4.964, 5.762, 6.113], [9.391, 10.171, 1.927], [10.726, 5.978, 5.643], [9.995, 0.011, 9.98], [2.206, 6.107, 6.406], [3.424, 5.72, 4.029], [6.241, 4.153, 9.301], [7.324, 10.073, 7.065], [9.05, 6.194, 1.896], [2.898, 7.975, 0.803], [6.083, 1.631, 10.102], [1.306, 9.659, 2.08], [0.941, 8.32, 5.696], [3.263, 10.42, 4.975], [1.409, 0.608, 9.242], [8.784, 4.86, 9.328], [7.276, 5.318, 4.607], [9.951, 9.019, 4.561], [7.057, 7.507, 6.022], [3.931, 7.718, 9.439], [0.62, 10.54, 5.203], [3.708, 7.933, 5.319], [2.056, 10.058, 7.355], [8.285, 2.455, 9.032], [6.562, 7.335, 0.773], [7.515, 0.288, 3.45], [2.391, 1.362, 6.005], [6.101, 9.185, 9.87], [0.067, 4.704, 8.66], [10.363, 0.842, 7.475], [8.541, 1.515, 5.474], [7.294, 5.25, 7.228], [3.574, 10.545, 0.942], [6.077, 2.055, 7.526], [10.459, 6.652, 10.588], [5.217, 1.162, 1.482], [7.084, 3.179, 1.094], [6.96, 6.769, 9.358], [0.459, 1.46, 1.318], [10.703, 4.257, 0.814]], "Si": [[10.297, 5.89, 0.996], [7.865, 10.582, 2.018], [8.141, 1.747, 3.867], [4.2, 9.197, 4.489], [0.695, 6.919, 6.425], [3.579, 6.378, 5.531], [6.615, 5.896, 5.919], [4.778, 9.004, 8.962], [7.292, 5.295, 8.832], [2.244, 10.318, 8.935], [6.414, 8.93, 6.43], [2.578, 7.717, 10.306], [7.13, 7.98, 10.426], [9.683, 3.602, 8.729], [2.971, 1.942, 4.607], [2.034, 10.798, 5.948], [1.825, 2.107, 1.733], [9.941, 1.902, 6.27], [6.457, 1.797, 0.639], [10.863, 0.965, 9.054], [2.823, 9.322, 1.749], [0.335, 6.165, 9.273], [6.631, 2.61, 8.889]]}}, "run_times": ["melt and quench on the learned potential PET-MAD-S 1.6 (with VASP's single points, to correct its pressure), 6 runs (97 to 102 atoms): 5,453 to 6,010 s each on 4 vCPUs (AMD EPYC).", "r²SCAN+rVV10 relaxation in VASP, 6 runs (97 to 102 atoms): 386 to 995 s each on 16 vCPUs (AMD EPYC, Intel Xeon).", "r²SCAN response to a field in VASP, 4 runs (97 to 102 atoms): 1,409 to 2,123 s each on 16 vCPUs (AMD EPYC).", "r²SCAN+rVV10 force constants in VASP, 4 runs (97 to 102 atoms): 502 to 795 s each on 16 vCPUs (AMD EPYC).", "r²SCAN+rVV10 elastic constants in VASP, 6 runs (97 to 102 atoms): 858 to 1,395 s each on 16 vCPUs (AMD EPYC).", "HSE06 levels in VASP, 4 runs (97 to 102 atoms): 148 to 246 s each on 16 vCPUs (AMD EPYC, Intel Xeon).", "r²SCAN optical spectrum in VASP, 4 runs (97 to 102 atoms): 512 to 1,182 s each on 16 vCPUs (AMD EPYC, Intel Xeon).", "r²SCAN response to a field in VASP (again, by damped steps, as the Born charges had missed their sum rule) (100 atoms): 2,422 s on 16 vCPUs (AMD EPYC)."]}